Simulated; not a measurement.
{"material": "amorphous Si₅₂Y₂₅Sr₂₃ oxynitride with 5% N", "family": "silicate, aluminate and oxynitride glasses", "design": {"Al": 0, "Mg": 0, "Sr": 23, "La": 0, "Y": 25, "Sc": 0, "Ta": 0, "Ti": 0, "nitrogen": 5}, "nominal_atomic_percent": {"Si": 19.96, "Y": 9.6, "Sr": 8.83, "O": 58.53, "N": 3.08}, "method": "A learned potential (a NEP fitted to r²SCAN) cooled 16 melts of about 400 atoms from 3785 K at 7 K/ps in LAMMPS. Anions were kept from pairing in the melts, and any percentage of N in the name is of the anions. The densities and neighbours are the potential's, at 300 K, over the 16 that stayed amorphous. The mean coordination counts the anions around a cation, which lie within 2.1 Å of Si, 3.3 Å of Sr and 3 Å of Y, or 0.1 Å more for nitrogen. The neighbours are counted in the same way. The rest are means over small cells, which the potential quenched faster. r²SCAN in the DFT code relaxed the atoms without spin, in a cell whose volume the potential had set, and HSE06 was run on the result. A gap lies between a cell's highest filled and lowest empty levels at Γ, so tail and defect states count. The formation energy is from the elements' crystals and O₂ and N₂ molecules, with no correction. The quench is many orders of magnitude faster than any real melt's, and the glass has no hydrogen or pores, so a deposited film may be denser or lighter. This composition may crystallise, unmix or lose nitrogen when it is really melted.", "check_against_measurements": {"summary": "This method's density was compared with 56 measurements on bulk silicate, aluminate and oxynitride glasses, of which 23 were new after the potential's last refit. It was 4% low on average and 11% low at worst, in the only glass with Ta, and a change between two glasses was off by 3.7% (root mean square). Only one glass had Ti, and every one with nitrogen also had Mg, Sr, Sc, Y or La. The number density is the same quantity over the known mean mass, so it has the same errors. No deposited film was compared, and nor was any gap, formation energy or coordination number.", "properties": {"density": {"bar": "met", "least_change_taken_as_resolved": "8%"}, "number density": {"bar": "met", "least_change_taken_as_resolved": "8%"}}}, "density_g_per_cm3": {"mean": 3.668, "standard_error": 0.006}, "atoms_per_nm3": {"mean": 69.772, "standard_error": 0.13}, "mean_coordination": {"mean": 5.332, "standard_error": 0.01}, "formation_energy_ev_per_atom": {"mean": -3.177, "standard_error": 0.015}, "r2scan_gap_ev": {"mean": 4.082, "standard_error": 0.099}, "hse06_gap_ev": {"mean": 5.021, "standard_error": 0.105}, "each_glass_density_g_per_cm3": [3.704, 3.666, 3.654, 3.714, 3.66, 3.656, 3.659, 3.668, 3.681, 3.683, 3.687, 3.665, 3.679, 3.597, 3.662, 3.658], "neighbours": {"Si": {"O": {"number": 3.664, "distance_angstrom": 1.64}, "N": {"number": 0.336, "distance_angstrom": 1.702}}, "Sr": {"O": {"number": 6.904, "distance_angstrom": 2.687}, "N": {"number": 0.265, "distance_angstrom": 2.813}}, "Y": {"O": {"number": 6.173, "distance_angstrom": 2.354}, "N": {"number": 0.243, "distance_angstrom": 2.504}}}, "small_cells": {"asked": 6, "relaxed": 6, "with_hse06": 6, "whose_relaxation_ended_early": 0, "with_crystalline_order": 0}, "run_times": ["a learned potential's quench at 7 K/ps in LAMMPS, 4 melts to a run, 4 runs (399 to 401 atoms): 2,918 to 4,531 s each on 4 vCPUs (AMD EPYC, Intel Xeon).", "a learned potential's quench of 6 small cells in LAMMPS (81 atoms): 223 s on 4 vCPUs (Intel Xeon).", "r²SCAN relaxation, 6 runs (78 to 81 atoms): 24 to 45 s each on 16 vCPUs (AMD EPYC, Intel Xeon).", "r²SCAN single point, 6 runs (78 to 81 atoms): 6 to 19 s each on 16 vCPUs (AMD EPYC, Intel Xeon).", "HSE06 single point, 6 runs (78 to 81 atoms): 13 to 42 s each on 16 vCPUs (AMD EPYC, Intel Xeon)."]}